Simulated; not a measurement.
{"material": "amorphous Si₀.₈Al₀.₂O₁.₉ on monolayer MoTe₂", "family": "amorphous insulators on monolayer channels", "design": {"channel": "MoTe2", "host": "Si", "guest": "Al", "share": 0.2, "nitrogen": 0}, "what": "one cell of amorphous Si₀.₈Al₀.₂O₁.₉", "formula": "Al8O76Si32", "method": "Quenched from the melt with the learned potential PET-MAD, which also gave the vibrations, and relaxed with its cell in r²SCAN (our DFT code). The gap with vibrations is from one snapshot, so its difference from the gap at rest is noisy. A gap is at Γ. It passes over one filled level for every 20 anions, and up to as many empty ones that are spread over fewer than ten atoms. The optical permittivity is from r²SCAN in VASP.", "check_against_measurements": {"summary": "This method failed its check, against 20 barriers for holes by photoemission on MoS₂ and WS₂ of one or more layers. A change of insulator was 1.31 eV off (root mean square), where 0.5 was allowed and predicting no change gives 1.28. The values were 1.0 eV off, and the worst, one each of TiO₂ and ZnO, 2.5 eV. Three changes of channel on silica were 0.95 eV off, against 0.57. Six conduction edges by internal photoemission were from 0.4 eV too low to 1.4 eV too high. These figures are from before hydrogen was tethered to the anions in the melt. The channel's gap, which the barrier for electrons subtracts, is unchecked, as are the density, the permittivity and the bonds.", "properties": {}}, "caveats": ["By our own rule, a cell is partly crystallised if its cations' strongest Bragg peak is over half a perfect crystal's. Glassy ones have 0.15 to 0.4 of it, and some lie between.", "The hybrid's gaps of these glasses can miss those of real films by about 2 eV either way. Silica's is 9.9 eV against a measured 8.9 (Afanas'ev and Stesmans, 2000)."], "quench_ps": 13.8, "partly_crystallised": false, "density_g_cm3": 2.328, "optical_permittivity_zz": 2.241, "gap_ev": {"r2scan": 5.43, "hse06": 6.562, "dielectric_dependent_pbe0": 9.377, "dielectric_dependent_pbe0_with_vibrations": 8.817}, "cations": {"Al": {"anions_around": 4.25, "median_bond_angstrom": 1.762}, "Si": {"anions_around": 4.031, "median_bond_angstrom": 1.616}}, "largest_force_left_ev_angstrom": 0.062, "structure_from_learned_potential": {"lattice_angstrom": [[11.901, 0.0, 0.0], [0.0, 11.901, 0.0], [0.0, 0.0, 11.901]], "sites_fractional": [["O", 0.6457, 0.9606, 0.1656], ["O", 0.1907, 0.8535, 0.5572], ["O", 0.7717, 0.6707, 0.6062], ["O", 0.3443, 0.9437, 0.6809], ["Si", 0.0736, 0.1492, 0.9265], ["Si", 0.1062, 0.9256, 0.3055], ["Al", 0.6087, 0.8327, 0.9134], ["Si", 0.8191, 0.6066, 0.3181], ["O", 0.4967, 0.104, 0.0823], ["O", 0.0542, 0.8585, 0.8071], ["O", 0.9916, 0.2959, 0.6576], ["Si", 0.9165, 0.2133, 0.1254], ["O", 0.6092, 0.5036, 0.7035], ["O", 0.288, 0.4257, 0.1771], ["Al", 0.6942, 0.6221, 0.718], ["Si", 0.048, 0.7509, 0.8866], ["Al", 0.9206, 0.2207, 0.5517], ["O", 0.4206, 0.547, 0.0993], ["O", 0.3866, 0.5287, 0.5366], ["Si", 0.3574, 0.9884, 0.3583], ["O", 0.0882, 0.8223, 0.2161], ["Si", 0.0513, 0.1685, 0.3346], ["O", 0.3326, 0.5892, 0.7531], ["Si", 0.7378, 0.0207, 0.8151], ["O", 0.2836, 0.8346, 0.1124], ["O", 0.395, 0.9165, 0.4683], ["Si", 0.4073, 0.4024, 0.4908], ["O", 0.0696, 0.2743, 0.8757], ["O", 0.5251, 0.4825, 0.2726], ["O", 0.636, 0.1663, 0.5108], ["O", 0.7984, 0.1416, 0.1228], ["O", 0.9221, 0.7188, 0.9083], ["O", 0.0165, 0.0706, 0.8335], ["Si", 0.8505, 0.4681, 0.8788], ["O", 0.8213, 0.1523, 0.6372], ["O", 0.9661, 0.562, 0.6289], ["O", 0.3711, 0.2497, 0.9636], ["O", 0.6788, 0.9587, 0.9161], ["O", 0.9569, 0.2258, 0.253], ["Si", 0.1683, 0.7622, 0.1263], ["Si", 0.7604, 0.0414, 0.2077], ["Si", 0.0561, 0.8728, 0.5462], ["O", 0.7315, 0.1, 0.3266], ["Si", 0.2689, 0.6184, 0.8691], ["O", 0.8962, 0.6375, 0.4246], ["O", 0.3057, 0.3194, 0.5454], ["O", 0.7098, 0.4285, 0.1605], ["O", 0.6495, 0.0467, 0.7098], ["Si", 0.6888, 0.2574, 0.8578], ["O", 0.0037, 0.1511, 0.0424], ["Si", 0.3251, 0.8648, 0.5727], ["Si", 0.3226, 0.6195, 0.616], ["Si", 0.3091, 0.1651, 0.8764], ["O", 0.644, 0.3046, 0.3312], ["O", 0.2443, 0.5207, 0.9611], ["O", 0.3523, 0.1186, 0.3879], ["O", 0.7108, 0.766, 0.0286], ["O", 0.8473, 0.9503, 0.775], ["Si", 0.3534, 0.8328, 0.9971], ["Al", 0.7522, 0.8214, 0.1612], ["O", 0.9765, 0.7697, 0.5834], ["Si", 0.283, 0.5358, 0.0937], ["O", 0.6361, 0.2718, 0.7204], ["Si", 0.8375, 0.4572, 0.1257], ["O", 0.0704, 0.0493, 0.2669], ["O", 0.3825, 0.3608, 0.3642], ["O", 0.7658, 0.148, 0.8605], ["O", 0.8991, 0.3433, 0.0845], ["Si", 0.9818, 0.9645, 0.7593], ["O", 0.1612, 0.2466, 0.3359], ["O", 0.7219, 0.5192, 0.3605], ["O", 0.7655, 0.7133, 0.255], ["Si", 0.394, 0.9486, 0.8056], ["Si", 0.6889, 0.1523, 0.6334], ["O", 0.9736, 0.4505, 0.8285], ["O", 0.0335, 0.8954, 0.4154], ["Al", 0.2891, 0.2476, 0.3975], ["O", 0.4818, 0.8768, 0.0434], ["O", 0.111, 0.7652, 0.0038], ["O", 0.2577, 0.2199, 0.7654], ["O", 0.3438, 0.7078, 0.9403], ["Si", 0.6502, 0.432, 0.285], ["Al", 0.7832, 0.6825, 0.924], ["Si", 0.0445, 0.348, 0.7668], ["Al", 0.2901, 0.3389, 0.6945], ["Si", 0.8987, 0.6584, 0.5604], ["Si", 0.4857, 0.232, 0.0327], ["O", 0.3007, 0.9113, 0.9014], ["O", 0.2397, 0.9303, 0.326], ["O", 0.4943, 0.8624, 0.8248], ["O", 0.4277, 0.3736, 0.7353], ["Si", 0.511, 0.9812, 0.1373], ["O", 0.6682, 0.7228, 0.8293], ["O", 0.2031, 0.1137, 0.9469], ["Si", 0.4294, 0.435, 0.1868], ["O", 0.2048, 0.6329, 0.1505], ["O", 0.7939, 0.5702, 0.8149], ["O", 0.771, 0.3611, 0.8749], ["O", 0.1919, 0.6142, 0.5897], ["O", 0.4429, 0.9666, 0.2519], ["Al", 0.0977, 0.563, 0.6853], ["O", 0.5299, 0.3692, 0.5424], ["O", 0.822, 0.2746, 0.4543], ["O", 0.1343, 0.6524, 0.8206], ["O", 0.8377, 0.5293, 0.0051], ["Si", 0.7139, 0.214, 0.4043], ["O", 0.41, 0.0797, 0.8393], ["O", 0.8404, 0.9331, 0.2006], ["Si", 0.5477, 0.3886, 0.6771], ["O", 0.019, 0.9755, 0.6293], ["O", 0.8923, 0.5352, 0.222], ["O", 0.5892, 0.2576, 0.9467], ["O", 0.0104, 0.1506, 0.4612], ["O", 0.3776, 0.7407, 0.5957], ["O", 0.1578, 0.4233, 0.724], ["O", 0.4846, 0.3211, 0.134]]}, "structure_after_r2scan": {"lattice_angstrom": [[11.896, 0.191, 0.056], [0.191, 12.044, -0.338], [0.056, -0.338, 11.614]], "sites_fractional": [["O", 0.6514, 0.9667, 0.1672], ["O", 0.1887, 0.8435, 0.5433], ["O", 0.775, 0.6744, 0.6087], ["O", 0.3332, 0.9346, 0.6843], ["Si", 0.0782, 0.1452, 0.9195], ["Si", 0.0998, 0.9422, 0.3051], ["Al", 0.6106, 0.8289, 0.9126], ["Si", 0.8111, 0.6067, 0.3256], ["O", 0.5025, 0.1062, 0.0812], ["O", 0.0391, 0.8321, 0.8009], ["O", 0.9744, 0.3286, 0.6464], ["Si", 0.9141, 0.2207, 0.1224], ["O", 0.6185, 0.4959, 0.695], ["O", 0.2723, 0.4251, 0.177], ["Al", 0.7012, 0.6129, 0.7142], ["Si", 0.0479, 0.7395, 0.8933], ["Al", 0.9116, 0.2345, 0.5507], ["O", 0.4188, 0.5389, 0.1314], ["O", 0.3982, 0.5311, 0.5234], ["Si", 0.3557, 0.9971, 0.3618], ["O", 0.0921, 0.829, 0.2226], ["Si", 0.0445, 0.1775, 0.3289], ["O", 0.3416, 0.5921, 0.7467], ["Si", 0.7329, 0.0164, 0.8091], ["O", 0.291, 0.8332, 0.1221], ["O", 0.3882, 0.9141, 0.4629], ["Si", 0.4134, 0.4041, 0.4773], ["O", 0.0657, 0.2393, 0.8274], ["O", 0.5079, 0.4786, 0.3099], ["O", 0.6379, 0.1656, 0.503], ["O", 0.8172, 0.1266, 0.1122], ["O", 0.9283, 0.7007, 0.9294], ["O", 0.0144, 0.038, 0.8707], ["Si", 0.8475, 0.4602, 0.8768], ["O", 0.8225, 0.1567, 0.634], ["O", 0.9753, 0.5801, 0.6401], ["O", 0.376, 0.2493, 0.9631], ["O", 0.6748, 0.9547, 0.9087], ["O", 0.9522, 0.2445, 0.2532], ["Si", 0.1743, 0.7665, 0.1292], ["Si", 0.7724, 0.0383, 0.2015], ["Si", 0.0554, 0.8774, 0.5444], ["O", 0.7466, 0.109, 0.3203], ["Si", 0.2811, 0.6164, 0.8707], ["O", 0.9006, 0.6281, 0.426], ["O", 0.3091, 0.3309, 0.5381], ["O", 0.682, 0.4478, 0.1633], ["O", 0.6532, 0.0431, 0.6966], ["Si", 0.6853, 0.2564, 0.8574], ["O", 0.0197, 0.1863, 0.0399], ["Si", 0.3207, 0.8599, 0.5662], ["Si", 0.3284, 0.6195, 0.6083], ["Si", 0.3193, 0.1647, 0.8688], ["O", 0.6465, 0.3089, 0.3238], ["O", 0.2661, 0.5187, 0.9588], ["O", 0.3583, 0.1246, 0.4062], ["O", 0.7127, 0.767, 0.0333], ["O", 0.8458, 0.9469, 0.7676], ["Si", 0.3602, 0.8325, 0.003], ["Al", 0.7533, 0.8176, 0.1706], ["O", 0.9711, 0.7804, 0.5708], ["Si", 0.286, 0.5333, 0.1002], ["O", 0.63, 0.2665, 0.7183], ["Si", 0.8109, 0.4591, 0.1247], ["O", 0.0506, 0.0557, 0.2559], ["O", 0.3708, 0.3561, 0.3492], ["O", 0.7575, 0.1432, 0.8602], ["O", 0.8645, 0.3396, 0.0816], ["Si", 0.981, 0.9502, 0.7697], ["O", 0.1615, 0.2394, 0.3283], ["O", 0.7129, 0.5269, 0.3723], ["O", 0.76, 0.7164, 0.2687], ["Si", 0.3955, 0.9401, 0.8064], ["Si", 0.6904, 0.1491, 0.6272], ["O", 0.9791, 0.4352, 0.8559], ["O", 0.0293, 0.9205, 0.4195], ["Al", 0.2834, 0.2472, 0.3997], ["O", 0.4891, 0.878, 0.0441], ["O", 0.1195, 0.776, 0.0036], ["O", 0.2796, 0.2189, 0.7538], ["O", 0.3545, 0.7068, 0.9433], ["Si", 0.6384, 0.4399, 0.2968], ["Al", 0.7856, 0.6724, 0.9297], ["Si", 0.0423, 0.348, 0.7605], ["Al", 0.297, 0.3409, 0.6927], ["Si", 0.9034, 0.6646, 0.5633], ["Si", 0.4868, 0.2339, 0.039], ["O", 0.3068, 0.9108, 0.91], ["O", 0.2317, 0.9616, 0.3248], ["O", 0.4975, 0.853, 0.8175], ["O", 0.431, 0.3827, 0.7332], ["Si", 0.5173, 0.9879, 0.1379], ["O", 0.6705, 0.7096, 0.8342], ["O", 0.2103, 0.1186, 0.9341], ["Si", 0.411, 0.4252, 0.2162], ["O", 0.2041, 0.6373, 0.1486], ["O", 0.8069, 0.561, 0.8047], ["O", 0.7692, 0.3564, 0.8616], ["O", 0.1987, 0.6048, 0.5839], ["O", 0.4433, 0.9764, 0.2518], ["Al", 0.1087, 0.5605, 0.6847], ["O", 0.5307, 0.361, 0.5326], ["O", 0.8112, 0.2896, 0.4603], ["O", 0.1429, 0.6428, 0.8265], ["O", 0.814, 0.5272, 0.0039], ["Si", 0.7135, 0.2215, 0.4009], ["O", 0.4176, 0.0703, 0.8378], ["O", 0.8458, 0.9244, 0.2009], ["Si", 0.5506, 0.3863, 0.6711], ["O", 0.032, 0.9754, 0.6451], ["O", 0.8771, 0.5303, 0.2212], ["O", 0.5917, 0.2659, 0.9561], ["O", 0.0074, 0.1644, 0.4593], ["O", 0.3774, 0.7382, 0.5852], ["O", 0.1583, 0.4187, 0.7244], ["O", 0.477, 0.3181, 0.1497]]}, "run_times": ["r²SCAN and HSE06 on the channel in our DFT code, 2 runs (3 to 12 atoms): 17 to 235 s each on 16 vCPUs (AMD EPYC, Intel Xeon).", "melt, quench and vibrations of the glass with PET-MAD, 6 runs (116 atoms): 2,184 to 2,346 s each on 4 vCPUs (AMD EPYC).", "r²SCAN relaxation of the glass in our DFT code, 6 runs (116 atoms): 107 to 225 s each on 16 vCPUs (AMD EPYC, Intel Xeon).", "levels of the glass in our DFT code, once with HSE06 and twice with dielectric-dependent PBE0, 6 runs (116 atoms): 189 to 423 s each on 16 vCPUs (AMD EPYC).", "melt and quench of the film with PET-MAD, 16 runs (186 atoms): 1,170 to 4,324 s each on 4 vCPUs (AMD EPYC, Intel Xeon).", "relaxation of the sheet on the film with PET-MAD and D3, 16 runs (222 atoms): 430 to 1,488 s each on 4 vCPUs (AMD EPYC, Intel Xeon).", "r²SCAN+rVV10 relaxation of the stack in our DFT code, 16 runs (222 atoms): 100 to 202 s each on 16 vCPUs (AMD EPYC, Intel Xeon)."]}